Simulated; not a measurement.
{"material": "Hf0.5Zr0.5O2 with Sr on 6.25% of the cation sites and Nb on 12.5% of the cation sites, stress-free", "series": ["Hf0.5Zr0.5O2 with 2 X on cation sites and 4 Nb on cation sites, in a cell of 32 formula units, stress-free: the element X changes", "Hf0.5Zr0.5O2 with n Sr on cation sites and 2n Nb on cation sites, in a cell of 32 formula units, stress-free: the number n changes", "Fluorite oxides with 2 Sr on cation sites and 4 Nb on cation sites, in a cell of 32 formula units, stress-free: the host changes"], "method": "Plane-wave PAW DFT in our DFT code, with static nuclei, in a neutral periodic cell of 32 formula units, Hf13Zr13Nb4Sr2O64. Structures were searched with the learned potential PET-MAD, which also proposed the steps, and relaxed on r²SCAN+rVV10's forces at the k-point (¼, ¼, ¼). Values in r²SCAN, PBEsol and LDA are each relaxed again in that functional, on its own lattice, and HSE06's are single points on the r²SCAN+rVV10 structures. Energies, gaps and charges are taken on four k-points that include Γ, after a search for lower electronic states, which also tries spin in the main method, and in the others if the gap is narrow. A gap is between the last filled and the first empty level there, a defect's included. The smooth cutoff is centred at 570 eV, or 510 eV in HSE06. The cell's edges are free and its angles held. The polar phase's long axis is a, its polar and spacer layers alternate along b, and its polar axis is c. Space groups are those of the pure oxides. The starting state was tested for a plateau by relaxing its atoms further, towards 0.001 eV/Å, and then its cell if they moved, and any fall of over 0.5 meV per formula unit was kept. The reversed states and any minimum on a route weren't tested so. The cations are in one fixed quasi-random arrangement. Coordinations are Hoppe's effective ones, with their weighted bond lengths. The dopants' and vacancies' sites aren't searched again in the reversed state, so it can differ in energy. Uniform reversal is a climbing elastic band on which the rows of anions along c are held in step, as is the ions' net shift along a and b. The atoms are otherwise free. A barrier is its top over the starting state. That top wasn't tested for a second unstable direction, so a lower way may lie beside it. The polarisation is half the charge that a reversal moves along c, by Berry phases. Those phases, and the images' and the reversed state's energies, are at (¼, ¼, ¼). The steepest slope is the field along c at which the band's own path would run downhill throughout. Nothing is relaxed in a field, so it only estimates the intrinsic coercive field. Real films switch by nuclei and moving walls, at lower fields. The free path holds no atoms, and its barrier depends on the cell's size. It was searched with PET-MAD, on which its way between the saddles rests. The other methods have only the saddle that is highest in the main one.", "known_errors": ["The checks against measurements give mean differences, for r²SCAN+rVV10 unless another method is named. Our marks were set beforehand. A value's is in brackets, and changes between compositions or stresses have to be within 50% of their size, with 80% going the right way.", "The polarisation by the tetragonal route, against spontaneous ones inferred from Y-doped HfO2 films: 12% off on 3 values (mark 20%). This met our marks.", "That polarisation, against √3 times the remanent one of (111) HfO2 films with Ce, Y or Zr: 2.1 times as large on 5 values (mark 20%); the changes are 46% off; 2 of 2 go the right way. This missed our marks. A remanent value counts only the part of a film that is polar and switches.", "The steepest slope of a uniform reversal's energy against its polarisation, on the route where it's least, against the coercive fields along c of (111) HfO2 films with Ce, Y or Zr: 7.7 times as large on 5 values (mark 50%). This missed our marks. Films switch by nuclei and moving walls.", "Barriers have no measured values. Other dopants weren't checked, nor the effects of vacancies or strain.", "VASP's r²SCAN+rVV10 differs by 4% on 22 barriers (of 74 meV per formula unit on average).", "In undoped crystals, on 24 barriers (of 106 meV per formula unit on average), the differences from the RPA are 5% for r²SCAN+rVV10, 7% for r²SCAN, 5% for PBEsol, 9% for LDA and 12% for HSE06.", "The free path is searched twice, the second time harder, and the lower sound one is kept. ", "Our DFT code warns that the Berry phases' mesh is coarse, but 2×2×4 k-points changed 15 polarisations by 0.3% at most.", "Another quasi-random arrangement of the dopants changed 48 uniform barriers by 11% on average, and 37 meV per formula unit at most."], "doubts": ["Some of these results are doubtful; see the notes after them."], "starting_state": {"r²SCAN+rVV10": {"a_b_c_A": [5.267, 5.052, 5.106], "volume_per_cation_site_A3": 33.96, "by_element": {"Nb": {"coordination": 6.2, "bond_A": 2.036, "bader_charge_e": 2.87}, "Hf": {"coordination": 6.6, "bond_A": 2.128, "bader_charge_e": 2.73}, "Zr": {"coordination": 6.5, "bond_A": 2.142, "bader_charge_e": 2.69}, "Sr": {"coordination": 6.9, "bond_A": 2.395, "bader_charge_e": 1.59}, "O": {"coordination": 3.2, "bond_A": 2.123, "bader_charge_e": -1.33}}, "mean_anion_shifts_from_fluorite_A": {"tetragonal_along_a": 0.35, "polar_along_c": 0.258, "antipolar_along_c": 0.249}}, "gap_eV": {"r²SCAN+rVV10": 3.46, "HSE06": 4.54}}, "uniform_reversal": {"by the tetragonal structure": {"motion": "The threefold oxygens go back through their fluorite sites, and the same layers end polar.", "barrier_meV_per_formula_unit": {"r²SCAN+rVV10": 39.4, "r²SCAN": 36.3, "PBEsol": 38.8, "LDA": 38.3, "HSE06": 38.2}, "polarisation_uC_per_cm2": {"r²SCAN+rVV10": 50.7, "r²SCAN": 47.6, "PBEsol": 51.2, "LDA": 54.0}, "steepest_slope_as_a_field_there_and_back_MV_per_cm": {"r²SCAN+rVV10": [8.2, 12.0], "r²SCAN": [8.0, 11.0], "PBEsol": [8.2, 12.2], "LDA": [8.0, 12.9]}, "reversed_state's_energy_meV_per_formula_unit": {"r²SCAN+rVV10": -20.1, "r²SCAN": -19.3, "PBEsol": -17.9, "LDA": -17.5}, "r²SCAN+rVV10": {"band": "It began as a straight one by the undistorted tetragonal structure, since a band by way of the relaxed tetragonal minimum was higher.", "anions'_mean_travel_against_the_cations_A": 0.546, "effective_charge_of_an_anion_over_that_travel_e": -1.97, "images": {"charge_switched_uC_per_cm2": [0.0, 6.6, 13.4, 21.0, 30.8, 39.3, 50.1, 61.0, 70.6, 79.2, 86.8, 93.9, 101.4], "energy_meV_per_formula_unit": [0.0, 4.8, 15.9, 27.3, 32.2, 32.1, 36.3, 39.4, 34.4, 20.0, 1.4, -13.9, -20.1], "largest_force_left_eV_per_A": 0.04}}, "top": {"r²SCAN+rVV10": {"a_b_c_A": [5.261, 5.085, 5.088], "volume_per_cation_site_A3": 34.02, "by_element": {"Nb": {"coordination": 5.2, "bond_A": 1.988, "bader_charge_e": 2.86}, "Hf": {"coordination": 6.1, "bond_A": 2.117, "bader_charge_e": 2.73}, "Zr": {"coordination": 6.2, "bond_A": 2.134, "bader_charge_e": 2.69}, "Sr": {"coordination": 7.7, "bond_A": 2.424, "bader_charge_e": 1.59}, "O": {"coordination": 3.0, "bond_A": 2.111, "bader_charge_e": -1.33}}, "mean_anion_shifts_from_fluorite_A": {"tetragonal_along_a": 0.305, "polar_along_c": -0.063, "antipolar_along_c": -0.066}}, "gap_eV": {"r²SCAN+rVV10": 3.46, "HSE06": 4.54}}}, "with the layers changing roles": {"motion": "The spacer layers turn polar as the polar ones turn into spacers. Halfway is the Pbcn structure, or the tetragonal one where the antipolar shift vanishes.", "barrier_meV_per_formula_unit": {"r²SCAN+rVV10": 62.7, "r²SCAN": 38.1, "HSE06": 27.0}, "HSE06_along_the_band": {"about": "The r²SCAN+rVV10 top is image 4, where the start is 0. HSE06 was run on each inner image whose r²SCAN+rVV10 energy over the start is positive and exceeds 80% of HSE06's at that top, and its highest counts as its top. Its own path wasn't relaxed.", "energy_by_image_meV_per_formula_unit": {"2": 16.8, "3": 27.0, "4": 22.6, "5": 10.5, "6": 3.2, "7": 1.6, "8": 7.2, "9": 18.5, "10": 16.4}}, "another_way": "In r²SCAN+rVV10 this band keeps an antipolar shift halfway, as the Pbcn structure does. A second band to the same state, begun by the tetragonal structure, has a barrier of 44.9 meV per formula unit. So this route's other values aren't for the lowest way to that state.", "polarisation_uC_per_cm2": {"r²SCAN+rVV10": 50.9, "r²SCAN": 48.1, "PBEsol": 51.4, "LDA": 53.9}, "steepest_slope_as_a_field_there_and_back_MV_per_cm": {"r²SCAN+rVV10": [9.4, 9.0], "r²SCAN": [7.3, 6.6]}, "reversed_state's_energy_meV_per_formula_unit": {"r²SCAN+rVV10": 5.9, "r²SCAN": 6.5, "PBEsol": 5.3, "LDA": 6.1}, "no_field": "In PBEsol and LDA the band takes another way, or is too irregular for one.", "antipolar_shift_near_halfway_A": {"r²SCAN+rVV10": 0.32, "r²SCAN": 0.33, "PBEsol": 0.02, "LDA": 0.01}, "r²SCAN+rVV10": {"anions'_mean_travel_against_the_cations_A": 0.542, "effective_charge_of_an_anion_over_that_travel_e": -1.99, "images": {"charge_switched_uC_per_cm2": [0.0, 10.5, 23.1, 36.3, 48.1, 49.9, 53.3, 56.3, 59.2, 70.5, 82.0, 92.5, 101.9], "energy_meV_per_formula_unit": [0.0, 10.1, 34.3, 56.3, 62.9, 61.6, 59.4, 58.9, 58.8, 51.7, 34.1, 14.9, 5.9], "largest_force_left_eV_per_A": 0.06}}, "top": {"r²SCAN+rVV10": {"a_b_c_A": [5.526, 5.03, 5.15], "volume_per_cation_site_A3": 35.78, "by_element": {"Nb": {"coordination": 5.5, "bond_A": 1.988, "bader_charge_e": 2.89}, "Hf": {"coordination": 5.8, "bond_A": 2.09, "bader_charge_e": 2.73}, "Zr": {"coordination": 5.7, "bond_A": 2.096, "bader_charge_e": 2.69}, "Sr": {"coordination": 6.6, "bond_A": 2.41, "bader_charge_e": 1.6}, "O": {"coordination": 2.7, "bond_A": 2.08, "bader_charge_e": -1.33}}, "mean_anion_shifts_from_fluorite_A": {"tetragonal_along_a": 0.459, "polar_along_c": 0.007, "antipolar_along_c": 0.28}}, "gap_eV": {"r²SCAN+rVV10": 3.64, "HSE06": 4.73}}}, "across the cation planes": {"motion": "The threefold oxygens go on through a plane of cations, by the Pbcm structure. That moves charge the opposite way to the other two routes.", "barrier_meV_per_formula_unit": {"r²SCAN+rVV10": 123.3, "r²SCAN": 134.0, "PBEsol": 123.1, "LDA": 121.6, "HSE06": 149.7}, "polarisation_uC_per_cm2": {"r²SCAN+rVV10": 72.1, "r²SCAN": 73.9, "PBEsol": 71.8, "LDA": 71.5}, "steepest_slope_as_a_field_there_and_back_MV_per_cm": {"r²SCAN+rVV10": [13.4, 15.6], "r²SCAN": [14.2, 16.6], "PBEsol": [14.1, 16.6], "LDA": [14.5, 16.5]}, "reversed_state's_energy_meV_per_formula_unit": {"r²SCAN+rVV10": 0.4, "r²SCAN": 0.7, "PBEsol": -0.1, "LDA": -0.8}, "r²SCAN+rVV10": {"anions'_mean_travel_against_the_cations_A": 0.762, "effective_charge_of_an_anion_over_that_travel_e": -2.01, "images": {"charge_switched_uC_per_cm2": [0.0, 8.3, 19.5, 34.2, 52.8, 74.1, 97.1, 112.8, 126.3, 136.7, 144.2], "energy_meV_per_formula_unit": [0.0, 10.0, 32.3, 73.2, 108.9, 123.3, 114.3, 75.4, 32.7, 11.6, 0.4], "largest_force_left_eV_per_A": 0.05}}, "top": {"r²SCAN+rVV10": {"a_b_c_A": [5.299, 4.952, 5.081], "volume_per_cation_site_A3": 33.33, "by_element": {"Nb": {"coordination": 5.8, "bond_A": 2.01, "bader_charge_e": 2.85}, "Hf": {"coordination": 6.3, "bond_A": 2.121, "bader_charge_e": 2.72}, "Zr": {"coordination": 6.2, "bond_A": 2.132, "bader_charge_e": 2.67}, "Sr": {"coordination": 6.8, "bond_A": 2.437, "bader_charge_e": 1.58}, "O": {"coordination": 3.0, "bond_A": 2.103, "bader_charge_e": -1.32}}, "mean_anion_shifts_from_fluorite_A": {"tetragonal_along_a": 0.367, "polar_along_c": 0.652, "antipolar_along_c": 0.65}}, "gap_eV": {"r²SCAN+rVV10": 3.13, "HSE06": 4.18}}}}, "easiest_uniform_route": {"r²SCAN+rVV10": "by the tetragonal structure", "r²SCAN": "by the tetragonal structure or with the layers changing roles (within 2 meV)", "HSE06": "with the layers changing roles", "note": "r²SCAN+rVV10 counts the second band with the layers changing roles. The other methods have only the first bands."}, "lowest_free_path_found": {"search": "PET-MAD relaxed 14 paths, towards 3 reversed states. The one that was kept, by its r²SCAN+rVV10 top, began as the route by the tetragonal structure, taken as a moving front. It has 2 high summits in PET-MAD, of which r²SCAN+rVV10 refined 2. No path began from the second, lower band with the layers changing roles, which might have led to a lower one.", "barrier_meV_per_formula_unit": {"r²SCAN+rVV10": 26.6, "r²SCAN": 24.7, "PBEsol": 26.4, "LDA": 24.3, "HSE06": 24.2}, "note": "Its rows of oxygen are in step at its top, as at a saddle of uniform reversal, though a single atom can lead the motion there. That top is lower than the bands above found.", "r²SCAN+rVV10": {"barrier_eV_per_cell": 0.85, "rows_of_oxygen_at_the_top": {"under a fifth of the way": 0, "on their way": 8, "over four fifths of the way": 0}}, "top": {"r²SCAN+rVV10": {"a_b_c_A": [5.247, 5.092, 5.099], "volume_per_cation_site_A3": 34.06, "by_element": {"Nb": {"coordination": 5.4, "bond_A": 1.994, "bader_charge_e": 2.86}, "Hf": {"coordination": 6.4, "bond_A": 2.124, "bader_charge_e": 2.73}, "Zr": {"coordination": 6.2, "bond_A": 2.134, "bader_charge_e": 2.69}, "Sr": {"coordination": 7.7, "bond_A": 2.436, "bader_charge_e": 1.6}, "O": {"coordination": 3.0, "bond_A": 2.114, "bader_charge_e": -1.33}}, "mean_anion_shifts_from_fluorite_A": {"tetragonal_along_a": 0.311, "polar_along_c": 0.116, "antipolar_along_c": 0.082}}, "gap_eV": {"r²SCAN+rVV10": 3.5, "HSE06": 4.59}}}, "changes": {"from": "Hf0.5Zr0.5O2, stress-free", "the barrier to uniform reversal by the tetragonal structure, in meV per formula unit": {"r²SCAN+rVV10": -22.8, "r²SCAN": -24.8, "PBEsol": -20.4, "LDA": -18.6, "HSE06": -21.2, "methods_agree_on_the_sign": "yes"}, "the barrier to uniform reversal with the layers changing roles, in meV per formula unit": {"r²SCAN+rVV10": -35.6, "r²SCAN": -32.0, "HSE06": -27.3, "methods_agree_on_the_sign": "yes among these, but there is no value in PBEsol and LDA"}, "the barrier to uniform reversal across the cation planes, in meV per formula unit": {"r²SCAN+rVV10": -24.9, "r²SCAN": -27.8, "PBEsol": -29.3, "LDA": -26.7, "HSE06": -31.8, "methods_agree_on_the_sign": "yes"}, "the barrier on the lowest free path found, in meV per formula unit": {"r²SCAN+rVV10": -30.2, "r²SCAN": -36.7, "PBEsol": -29.9, "LDA": -31.6, "methods_agree_on_the_sign": "yes", "note": "The two paths lead to different reversed states, by different routes, which the methods can rank differently. The two paths differ in kind, as only one has its rows in step at its top."}, "the polarisation that reverses by the tetragonal structure, in μC/cm²": {"r²SCAN+rVV10": -3.1, "r²SCAN": -4.4, "PBEsol": -3.3, "LDA": -2.7, "methods_agree_on_the_sign": "yes"}, "the polarisation that reverses across the cation planes, in μC/cm²": {"r²SCAN+rVV10": 4.8, "r²SCAN": 5.4, "PBEsol": 4.8, "LDA": 4.8, "methods_agree_on_the_sign": "yes"}}, "r²SCAN+rVV10_structure_at_the_top_by_the_tetragonal_structure": {"cell_A": [[10.522, 0.0, 0.0], [0.0, 10.169, 0.0], [0.0, 0.0, 10.175]], "fractional_positions": {"Nb": "0.9923 0.0069 0.0295; 0.4952 0.5055 0.5178; 0.5072 0.7458 0.7709; 0.7528 0.4954 0.2651", "Hf": "0.9903 0.0043 0.5218; 0.0026 0.2497 0.7780; 0.9951 0.4984 0.5206; 0.9975 0.7504 0.2713; 0.2380 0.2467 0.5238; 0.2354 0.7527 0.5159; 0.5024 0.2448 0.7641; 0.4912 0.4947 0.0114; 0.4986 0.7483 0.2729; 0.7555 0.0084 0.7766; 0.7438 0.2582 0.0181; 0.7451 0.2446 0.5237; 0.7431 0.7525 0.0285", "Zr": "0.0067 0.2545 0.2744; 0.9972 0.5070 0.0278; 0.0102 0.7465 0.7754; 0.2519 0.0050 0.2712; 0.2497 0.9962 0.7642; 0.2485 0.2401 0.0216; 0.2503 0.4926 0.7692; 0.2537 0.7416 0.0198; 0.4975 0.0027 0.0215; 0.4923 0.0032 0.5161; 0.7485 0.0042 0.2760; 0.7602 0.5081 0.7717; 0.7473 0.7508 0.5201", "Sr": "0.2515 0.5041 0.2677; 0.5040 0.2528 0.2643", "O": "0.1415 0.1292 0.1475; 0.0968 0.1123 0.3935; 0.1425 0.1259 0.6506; 0.0905 0.1070 0.9003; 0.0960 0.3705 0.1275; 0.1361 0.3571 0.3990; 0.0858 0.3757 0.6443; 0.1596 0.3474 0.8746; 0.1273 0.6484 0.1368; 0.0865 0.6325 0.4051; 0.1561 0.6289 0.6487; 0.1005 0.6055 0.8887; 0.0820 0.8917 0.1389; 0.1491 0.8671 0.3813; 0.0880 0.8770 0.6391; 0.1653 0.8564 0.8822; 0.3826 0.1092 0.1361; 0.3429 0.1307 0.4037; 0.3962 0.1244 0.6461; 0.3479 0.1224 0.8885; 0.3610 0.3733 0.1042; 0.4104 0.4028 0.4031; 0.3340 0.3825 0.6269; 0.4110 0.3873 0.8618; 0.4098 0.6304 0.1352; 0.3629 0.6538 0.4123; 0.4173 0.6204 0.6580; 0.3512 0.6244 0.8918; 0.3380 0.8695 0.1403; 0.4059 0.8972 0.3760; 0.3391 0.8747 0.6344; 0.4184 0.8689 0.8812; 0.6557 0.1190 0.1334; 0.6174 0.1106 0.4071; 0.6487 0.1261 0.6527; 0.5976 0.1243 0.8933; 0.6217 0.3980 0.1261; 0.6725 0.3800 0.3862; 0.5827 0.3696 0.6214; 0.6551 0.3706 0.8762; 0.6569 0.6346 0.1615; 0.5938 0.6137 0.3975; 0.6553 0.6236 0.6451; 0.5989 0.6293 0.8910; 0.5915 0.8705 0.1356; 0.6498 0.8611 0.3846; 0.5820 0.8623 0.6415; 0.6636 0.8694 0.8842; 0.9005 0.1229 0.1429; 0.8544 0.1398 0.3923; 0.8960 0.1341 0.6450; 0.8487 0.1379 0.8956; 0.8498 0.3738 0.1469; 0.9051 0.3987 0.3764; 0.8383 0.3852 0.6336; 0.9042 0.3856 0.8913; 0.8911 0.6218 0.1510; 0.8367 0.6317 0.3870; 0.9040 0.6321 0.6447; 0.8515 0.6405 0.8978; 0.8432 0.8804 0.1359; 0.8984 0.8858 0.3872; 0.8352 0.8893 0.6355; 0.9176 0.8963 0.8893"}}, "notes_on_the_results": {"doubts": ["The free path reaches the same state as the route by the tetragonal structure over a lower top whose rows are also in step, so that band's barrier may be only an upper bound. The rest of the free path needn't be uniform, though.", "In PBEsol the band with the layers changing roles settled on another way than in r²SCAN+rVV10, so its top (43.2 meV per formula unit) isn't counted as this route's barrier.", "In LDA the band with the layers changing roles settled on another way than in r²SCAN+rVV10, so its top (44.8 meV per formula unit) isn't counted as this route's barrier."]}, "run_times": ["tighter r²SCAN+rVV10 relaxations of the phases in our DFT code, 13 runs (96 atoms): 51 to 122 s each on 8 vCPUs (AMD EPYC 9755).", "one route's r²SCAN+rVV10 relaxations and elastic bands in our DFT code, with starts and steps from PET-MAD, 5 runs (96 atoms): 754 to 1,485 s each on 8 vCPUs (AMD EPYC 9755, Intel Xeon 6975P-C).", "a search for paths with PET-MAD, and its r²SCAN+rVV10 saddles in our DFT code, 2 runs (96 atoms): 1,205 to 1,957 s each on 16 vCPUs (AMD EPYC 9755, Intel Xeon Platinum 8488C).", "r²SCAN+rVV10 single points in our DFT code, with a search for lower electronic states and Bader charges (96 atoms): 1,801 s on 8 vCPUs (AMD EPYC 9755).", "the phases, bands and saddle relaxed again in r²SCAN, in our DFT code, with steps from PET-MAD (96 atoms): 2,483 s on 8 vCPUs (AMD EPYC 9755).", "tighter r²SCAN relaxations of the phases in our DFT code (96 atoms): 381 s on 8 vCPUs (AMD EPYC 9755).", "r²SCAN single points in our DFT code, with a search for lower electronic states (96 atoms): 910 s on 8 vCPUs (AMD EPYC 9755).", "the phases, bands and saddle relaxed again in PBEsol, in our DFT code, with steps from PET-MAD (96 atoms): 2,287 s on 8 vCPUs (AMD EPYC 9755).", "tighter PBEsol relaxations of the phases in our DFT code (96 atoms): 227 s on 8 vCPUs (AMD EPYC 9755).", "PBEsol single points in our DFT code, with a search for lower electronic states (96 atoms): 209 s on 8 vCPUs (AMD EPYC 9755).", "the phases, bands and saddle relaxed again in LDA, in our DFT code, with steps from PET-MAD (96 atoms): 5,130 s on 8 vCPUs (AMD EPYC 9755).", "tighter LDA relaxations of the phases in our DFT code (96 atoms): 171 s on 8 vCPUs (AMD EPYC 9755).", "LDA single points in our DFT code, with a search for lower electronic states (96 atoms): 189 s on 8 vCPUs (AMD EPYC 9755).", "HSE06 single points in our DFT code, with a search for lower electronic states, 2 runs (96 atoms): 76 to 77 s each on one H100.", "r²SCAN+rVV10 single points in our DFT code, with a search for lower electronic states and Berry phases (96 atoms): 2,338 s on 8 vCPUs (AMD EPYC 9755).", "r²SCAN single points in our DFT code, with a search for lower electronic states and Berry phases (96 atoms): 2,152 s on 8 vCPUs (AMD EPYC 9755).", "PBEsol single points in our DFT code, with a search for lower electronic states and Berry phases (96 atoms): 729 s on 8 vCPUs (AMD EPYC 9755).", "LDA single points in our DFT code, with a search for lower electronic states and Berry phases (96 atoms): 743 s on 8 vCPUs (AMD EPYC 9755).", "r²SCAN+rVV10 single points in our DFT code, with a search for lower electronic states, 3 runs (96 atoms): 202 to 282 s each on 8 vCPUs (AMD EPYC 9755, Intel Xeon 6975P-C)."]}